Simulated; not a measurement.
{"formula": "Y2(CO3)2(C2O4)·2H2O", "space_group": "Cmcm", "property": "electric field gradients and quadrupole couplings", "method": {"name": "r²SCAN+rVV10", "program": "dft", "known_error": "In our tests on 74 crystals, 83 quadrupole couplings of various elements lay typically 10% from the measured ones, and within 25% four times in five, though small ones can be far off."}, "notes": ["The gradients are for atoms at rest. Vzz is the tensor's principal value of largest size. A coupling is the size of eQVzz/h, for the isotope's tabulated quadrupole moment Q (Stone, IAEA, INDC(NDS)-0833, 2021). A site's number counts its element's sites in the structure's order.", "Our tests had no ²H. Where water or a CH₃, NH₃ or NH₄ group turns, a measured coupling is an average, and can be far smaller.", "The remaining notes are on the crystal's structure and ground state.", "The gap in r²SCAN+rVV10 is typically 20 to 30% too narrow, by our tests."], "values": {"sites": {"Y": {"Vzz_1e21_V_per_m2": 2.85, "asymmetry": 0.33}, "H": {"Vzz_1e21_V_per_m2": 3.55, "asymmetry": 0.14, "isotope": "2H", "quadrupole_coupling_size_MHz": 0.245, "highest_NQR_line_MHz": 0.192}, "C1": {"Vzz_1e21_V_per_m2": 3.72, "asymmetry": 0.28}, "C2": {"Vzz_1e21_V_per_m2": 2.88, "asymmetry": 0.06}, "O1": {"Vzz_1e21_V_per_m2": -13.9, "asymmetry": 0.75, "Vzz_axis": "along c", "isotope": "17O", "quadrupole_coupling_size_MHz": 8.6, "highest_NQR_line_MHz": 2.37}, "O2": {"Vzz_1e21_V_per_m2": 10.6, "asymmetry": 0.55, "Vzz_axis": "towards a neighbouring C", "isotope": "17O", "quadrupole_coupling_size_MHz": 6.56, "highest_NQR_line_MHz": 1.87}, "O3": {"Vzz_1e21_V_per_m2": -11.5, "asymmetry": 0.61, "Vzz_axis": "at 88° to its shortest bond (to C)", "isotope": "17O", "quadrupole_coupling_size_MHz": 7.09, "highest_NQR_line_MHz": 2.0}, "O4": {"Vzz_1e21_V_per_m2": 11.6, "asymmetry": 0.74, "Vzz_axis": "towards a neighbouring C", "isotope": "17O", "quadrupole_coupling_size_MHz": 7.19, "highest_NQR_line_MHz": 1.99}}}, "structure": {"cell": {"a": 14.932, "b": 7.771, "c": 9.49}, "sites": [["Y", "8e", 0.2076, 0, 0], ["H", "16h", 0.1001, 0.3954, 0.0042], ["C", "8f", 0, 0.099, 0.0069], ["C", "8g", 0.2241, 0.8071, 0.25], ["O", "8e", 0.3638, 0, 0], ["O", "8g", 0.1784, 0.9485, 0.25], ["O", "16h", 0.075, 0.171, 0.0118], ["O", "16h", 0.2468, 0.2548, 0.6309]], "relaxed_in": "r²SCAN+rVV10", "starting_structure": "a calculated one from the Materials Project"}, "ground_state": {"method": "r²SCAN+rVV10", "program": "dft", "energy_above_hull_meV_per_atom": 4, "magnetic_order": "none"}, "notes_on_the_results": {"notes": ["By Löwdin's projections, O1's p orbital along the axis of Vzz holds 1.94 electrons, and the two across it 1.57 each on average; O3's p orbital along the axis of Vzz holds 1.79 electrons, and the two across it 1.51 each on average; O4's p orbital along the axis of Vzz holds 1.43 electrons, and the two across it 1.72 each on average. These counts move charge from anions to cations, so they compare only between sites with like neighbours, and to about 0.03 electron. In our tests such counts followed large changes of a gradient, but not always those of about 10%.", "The remaining notes are on the crystal's structure and ground state.", "The crystal's relaxation began in space group C222_1 with 44 atoms in the primitive cell, and ended within 0.03 Å of the higher symmetry of space group Cmcm."]}, "run_times": {"this_property": ["r²SCAN+rVV10 single point with electric field gradients (44 atoms, 72 k-points): 15 s on 16 vCPUs (AMD EPYC).", "r²SCAN+rVV10 single point (44 atoms, 72 k-points): 22 s on 16 vCPUs (AMD EPYC).", "Together these used 9.9 vCPU-minutes."]}}